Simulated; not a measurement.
{"fragment": "SiFCH3", "formula": "SiCH3F", "face": "C49-TiSi₂(021)", "about": "Part of a network of reactions for the thermal atomic layer deposition of TiSi2 on itself. The slab was cut from the crystal at rev-vdW-DF2's lattice (a = 3.537, b = 13.585, c = 3.572 Å), and is 8.6 Å thick, with its lowest 56% of atoms held and Si outermost. In rev-vdW-DF2 it had the lowest surface energy, by only 0.1%, of 34 endings of 9 low-index faces that aren't polar, each in its smallest cell, at chemical potentials midway between those of the film's equilibria with its two neighbouring solids. In rev-vdW-DF2's tests of this slab with Cl, CO and an adatom, a finer k-mesh than the energies' moved an energy of adsorption by up to 0.010 eV (0.7%), a wider cell (where the site was the same) by 0.01 eV (0.8%), and more held layers by 0.04 eV (3.3%), where the percentages are of those energies' mean size. By rev-vdW-DF2's static energies this ending would take up more Si even at the film's Si-poor limit, so a lone fragment here binds to a face that would probably be partly covered. The solid TiSi2 of a cycle's reactions is the usual form, against which this one's static energy is -0.015 eV an atom in rev-vdW-DF2. The film is taken to be this form of the crystal, though it may grow in another, or be amorphous.", "method": "Plane-wave PAW DFT. rev-vdW-DF2 made the structures and vibrations, from starts that learned potentials proposed, and r²SCAN+rVV10, optB88-vdW and RPBE are single points on those structures. optB88-vdW is close kin to rev-vdW-DF2, so their agreement shows little, and RPBE has no dispersion, so it binds large fragments too weakly. A star marks what is adsorbed. Each fragment is alone in its cell on a clean face, where a film that grows is crowded and rough. Energies are electronic, with no zero-point energy unless they say so. The slab is Ti30Si60, with its lowest 50 atoms held, in a cell of 1.36 nm² by 25 Å, with a dipole correction. Its k-mesh is 2×2 shifted for structures and 3×3 for energies, which are extrapolated from a Gaussian smearing of 0.2 eV. Each energy had a search for lower electronic states. rev-vdW-DF2's also tested for a magnet, and the other methods have spin only where it found one. Free molecules and solids were relaxed in rev-vdW-DF2 too, in cells and meshes of their own, and each method has one cutoff for them and the slab. Atoms count as bonded within 1.22 times the sum of their covalent radii plus 0.1 Å, and hollows of different stacking aren't told apart. Wavenumbers are with the slab held still, so by the reduced mass the stretch of a bond to one of its atoms is too low, by up to about half where that atom is much the lighter.", "search": "The learned potential PET-MAD relaxed 112 starts, which were made by docking it at random sites. It then tried 64 changes to the lowest. Another learned potential relaxed 144 more starts. DFT relaxed 4 of the proposed structures.", "known_errors": ["Against 9 binding energies of H, O and small molecules on Ru, Rh and Ir, derived from measurements, the mean absolute error was 0.33 eV (29% of the mean size) in rev-vdW-DF2, 0.49 (43%) in r²SCAN+rVV10, 0.33 (29%) in optB88-vdW and 0.29 (25%) in RPBE. In rev-vdW-DF2, all of them were too strong. RPBE's error is mostly that of NH₃ and two alkanes, which it binds too weakly or not at all. In rev-vdW-DF2, 7 differences between them of over 0.2 eV (0.61 on average) were 25% off, and 100% had the right sign. So rev-vdW-DF2 missed our pass mark (0.2 eV and 25%, with differences under 50% off and 85% right in sign). Trends between faces are barely tested. No measured case had a halogen, a precursor or a large ligand, or was on Mo or a compound.", "A random 75 early fragments were searched again, about three times as hard and from another seed. In rev-vdW-DF2 that found a state over 0.1 eV lower (3% of a mean formation energy) in 6 of them, by at most 0.8 eV. The larger ones among them had had about 50 to 65 starts on PET-MAD, where later ones have 112."], "first_starts_that_became_something_else_on_PET-MAD": {"SiCH3* + F*": 8}, "formation_energy_eV": {"reaction": "CH4(g) + SiH4(g) + HF(g) → SiFCH3* + 3 H2(g)", "rev-vdW-DF2": -1.61, "r²SCAN+rVV10": -1.76, "optB88-vdW": -1.61, "RPBE": -0.94, "range": "0.82 eV, 55% of their mean size (0.15 eV without RPBE)", "signs": "agree"}, "in_rev-vdW-DF2": {"bonded": "Si to 2 Si", "bonds_to_the_slab_Å": {"Si5–Si(s)": [2.4, 2.4]}, "own_bonds_Å": {"C1–H2": 1.1, "C1–H3": 1.1, "C1–H4": 1.1, "C1–Si5": 1.87, "Si5–F6": 1.63}, "bader_charge_e": 0.09, "bader_charges_e": {"C1": -0.72, "H2": 0.02, "H3": 0.03, "H4": 0.03, "Si5": 1.61, "F6": -0.88}, "work_function_eV": {"clean": 4.95, "with_it": 4.74}, "largest_move_of_a_slab_atom_Å": 0.13, "wavenumbers_cm-1": "61 96 105 121 147 174 275 298 676 727 749 803 1222 1392 1394 2940 3015 3037", "poses_and_their_eV_above_it_on_the_structures_mesh": [["Si to 2 Si", 0.0], ["Si to 2 Si and 1 Ti", 0.07], ["Si to 1 Si and 1 Ti", 0.21]], "structure_Å": "C1 0.00 0.00 2.75; H2 -0.66 -0.79 2.38; H3 -0.59 0.70 3.36; H4 0.78 -0.45 3.39; Si5 0.81 0.94 1.34; F6 1.75 2.02 2.12; Si(s) -0.61 1.89 -0.33; Si(s) 1.96 -0.34 -0.33"}, "run_times": ["a search for a fragment's poses with the learned potential PET-MAD (96 atoms): 1,220 s on 16 vCPUs (Intel Xeon).", "relaxations with a learned potential, and not DFT (96 atoms): 23 s on one shared H100.", "rev-vdW-DF2 relaxation of a slab, 5 runs (90 to 96 atoms): 52 to 204 s each on 16 vCPUs (AMD EPYC, Intel Xeon).", "rev-vdW-DF2 single point on a slab, with a search for lower electronic states, 3 runs (90 to 96 atoms): 31 to 287 s each on 16 vCPUs (AMD EPYC, Intel Xeon).", "r²SCAN+rVV10 single point on a slab, with a search for lower electronic states, 2 runs (90 to 96 atoms): 119 to 148 s each on 16 vCPUs (AMD EPYC).", "optB88-vdW single point on a slab, with a search for lower electronic states, 2 runs (90 to 96 atoms): 33 to 108 s each on 16 vCPUs (AMD EPYC, Intel Xeon).", "RPBE single point on a slab, with a search for lower electronic states, 2 runs (90 to 96 atoms): 44 to 80 s each on 16 vCPUs (AMD EPYC, Intel Xeon).", "rev-vdW-DF2 force constants of an adsorbate by finite differences in the DFT code (96 atoms): 816 s on 16 vCPUs (Intel Xeon)."]}